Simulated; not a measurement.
{"formula": "KPdF4", "space_group": "Cmcm", "property": "Bader charges", "method": {"name": "r²SCAN, with Bader's analysis of the density", "program": "our DFT code", "known_error": "In our tests on over 100 crystals, our DFT code's and VASP's mean charges of an element differed by 0.01 e in the median, and by about 0.3 e at most, in perchlorates, where our DFT code's match a calculation with all the electrons."}, "notes": ["A Bader charge is not an oxidation state: in a salt it's usually smaller, and in an alloy it also counts how the atoms share the space.", "Our own script averages the atoms' charges, and gives any maximum of the density on a bond between two like atoms of a non-metal or metalloid to those atoms.", "The remaining notes are on the crystal's structure and ground state.", "r²SCAN can choose the wrong magnetic order, or give one to a crystal that really has none."], "caution": "The crystal's structure or ground state is in some doubt; see the notes after the results.", "values": {"mean_charges_e": {"K": 0.92, "Pd": 1.62, "F": -0.63}, "mean_basin_volumes_Å3": {"K": 19.3, "Pd": 12.2, "F": 15.1}}, "structure": {"cell": {"a": 4.176, "b": 11.697, "c": 7.846}, "sites": [["K", "4c", 0, 0.2841, 0.25], ["Pd", "4a", 0, 0, 0], ["F", "4b", 0, 0.5, 0], ["F", "4c", 0, 0.0488, 0.25], ["F", "8f", 0, 0.1604, 0.5541]], "relaxed_in": "r²SCAN", "starting_structure": "a calculated one from the Open Quantum Materials Database"}, "ground_state": {"method": "r²SCAN", "program": "our DFT code", "energy_above_hull_meV_per_atom": 23, "magnetic_order": "antiferromagnetic"}, "notes_on_the_results": {"notes": ["The basins leave out 4% of the cell, where the density is under 0.001 electrons per bohr³.", "The remaining notes are on the crystal's structure and ground state.", "Without a U, the gap in r²SCAN of a compound with moments on an open d shell can be several times too narrow."]}, "run_times": {"this_property": ["Our DFT code, r²SCAN single point with Bader charges (24 atoms, 288 k-points, spin-polarised): 89 s on 16 vCPUs (Intel Xeon)."]}}